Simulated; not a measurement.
{"formula": "Ir2MnAl", "space_group": "P4/mmm", "property": "plasma frequency and Fermi velocity", "method": {"name": "r²SCAN", "program": "The DFT code and BoltzTraP2 26.3.1", "known_error": "In our tests on 28 metals, its plasma frequencies missed the measured ones by 13% in the median and were mostly too high, most of all in the magnets Fe and FeSn, at 1.7 and 2.6 times the measured."}, "notes": ["BoltzTraP2 interpolated the bands from 1110 irreducible k-points. The sums over the Fermi surface are at 300 K, without spin–orbit coupling, averaged over magnetic domains. The plasma frequency is Drude's, unscreened. All electrons are taken to have one mean free path λ, which isn't calculated. Correlations that make electrons heavier are left out.", "These are the figures of the magnetic order that is given, and can change much with that order.", "The remaining notes are on the crystal's structure and ground state.", "A non-collinear magnetic order, of which none was calculated, may be lower.", "r²SCAN can give a metal moments that are too large, or that the real one lacks, and can choose the wrong order."], "caution": "The crystal's structure or ground state is in some doubt; see the notes after the results.", "values": {"plasma_frequency_eV": 4.34, "rms_fermi_velocity_1e5_m_per_s": 4.83, "resistivity_times_mean_free_path_1e-16_ohm_m2": 13.8, "lowest_plasma_frequency_eV": 4.06, "highest_plasma_frequency_eV": 4.47, "resistivity_times_mean_free_path_along_best_axis_1e-16_ohm_m2": 13.4, "resistivity_times_mean_free_path_along_worst_axis_1e-16_ohm_m2": 14.6}, "structure": {"cell": {"a": 2.996, "c": 6.12}, "sites": [["Ir", "2g", 0, 0, 0.2591], ["Mn", "1c", 0.5, 0.5, 0], ["Al", "1d", 0.5, 0.5, 0.5]], "relaxed_in": "r²SCAN", "starting_structure": "a calculated one from the Open Quantum Materials Database"}, "ground_state": {"method": "r²SCAN", "program": "dft", "energy_above_hull_meV_per_atom": 26, "magnetic_order": "antiferromagnetic"}, "notes_on_the_results": {"notes": ["The plasma frequency is 4.47 eV in the ab plane and 4.06 along c, with a root mean square of 4.34. On their own k-mesh, these sums have 0.42 states per eV and atom at the Fermi level.", "The resistivity times λ is 13.4 × 10⁻¹⁶ Ω m² in the ab plane and 14.6 along c, with a harmonic mean of 13.8.", "The remaining notes are on the crystal's structure and ground state.", "Another structure of this formula, one from the Materials Project in space group Fm-3m, lies 8 meV per atom below the crystal.", "In its magnetic order, a distortion shifts atoms by up to 0.02 Å, which is averaged out in the structure that is given."]}, "run_times": {"this_property": ["r²SCAN single point with band energies, 9 runs (16 atoms, 1,024 k-points, spin-polarised): from 39 s to 3.0 min (both of those: bands at 370 k-points) on 16 vCPUs, summing to 10 min.", "BoltzTraP2, band interpolation and Boltzmann transport, 4 runs (16 atoms): from 6 s (12 bands, 64 irreducible k-points) to 12 s (16 bands, 1,110 irreducible k-points) on 4 vCPUs (AMD EPYC), summing to 37 s.", "Together these used 2.8 vCPU-hours."]}}